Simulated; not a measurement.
{"formula": "SrRuO3", "space_group": "Cmcm", "property": "altermagnetism and spin splitting", "method": {"name": "r²SCAN", "program": "dft", "known_error": "Its classing of a given order agreed with a second analysis for all 137 antiferromagnets in our tests, so it is as sure as the calculated order and structure."}, "notes": ["The remaining notes are on the crystal's structure and ground state.", "r²SCAN can choose the wrong magnetic order, or give one to a crystal that really has none."], "caution": "The crystal's structure or ground state is in some doubt; see the notes after the results.", "structure": {"cell": {"a": 3.203, "b": 10.173, "c": 7.458}, "sites": [["Sr", "4c", 0, 0.2497, 0.25], ["Ru", "4a", 0, 0, 0], ["O", "4c", 0, 0.9441, 0.25], ["O", "8f", 0, 0.3784, 0.5447]], "relaxed_in": "r²SCAN", "starting_structure": "a calculated one from the Materials Project"}, "values": {"is_altermagnet": false, "largest_spin_moment_within_a_sphere_μB": 1.02, "best_other_order_less_best_altermagnet_meV_per_magnetic_atom": -58}, "measured": ["Measured on SrRuO3 (perovskite, Pnma): ordered moment 1.4 μB (for Ru, neutron diffraction)."], "ground_state": {"method": "r²SCAN", "program": "dft", "energy_above_hull_meV_per_atom": 33, "magnetic_order": "antiferromagnetic"}, "notes_on_the_results": {"notes": ["In the calculated order, spins are opposed in all of the Ru–Ru pairs at 3.20 Å and in all at 3.73 Å. The real crystal's pattern can be another.", "It isn't an altermagnet, since a translation takes one spin's atoms to the other's, which makes the two spins' bands the same at every k-point. Of the orders that were searched, the best altermagnet lies 58 meV per Ru higher. That compares the best order of each sort on the structure and k-points of the search's rougher runs, and so leaves out what each gains by relaxing.", "The remaining notes are on the crystal's structure and ground state.", "The crystal lies 33 meV per atom above another structure of this formula, one from the Materials Project in space group Pnma.", "Without a U, the gap in r²SCAN of a compound with moments on an open d shell can be several times too narrow.", "The ground state leaves out spin–orbit coupling, which is strong on Ru, and can change or remove the moments, and with them the order and any gap."]}}